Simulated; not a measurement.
{"formula": "Ti5TaNb6", "space_group": "Cmmm", "property": "plasma frequency and Fermi velocity", "method": {"name": "r²SCAN", "program": "The DFT code and BoltzTraP2 26.3.1", "known_error": "In our tests on 28 metals, its plasma frequencies missed the measured ones by 13% in the median and were mostly too high, most of all in the magnets Fe and FeSn, at 1.7 and 2.6 times the measured."}, "notes": ["BoltzTraP2 interpolated the bands from 4060 irreducible k-points. The sums over the Fermi surface are at 300 K, without spin–orbit coupling. The plasma frequency is Drude's, unscreened. All electrons are taken to have one mean free path λ, which isn't calculated. Correlations that make electrons heavier are left out.", "These are the figures of the magnetic order that is given, and can change much with that order.", "The remaining notes are on the crystal's structure and ground state.", "r²SCAN can give a metal moments that are too large, or that the real one lacks, and can choose the wrong order."], "structure": {"cell": {"a": 4.627, "b": 14.04, "c": 6.573}, "sites": [["Ti", "2a", 0, 0, 0], ["Ti", "4i", 0, 0.3332, 0], ["Ti", "4j", 0, 0.331, 0.5], ["Ta", "2d", 0, 0, 0.5], ["Nb", "4l", 0, 0.5, 0.2521], ["Nb", "8n", 0, 0.1654, 0.2519]], "relaxed_in": "r²SCAN", "starting_structure": "a calculated one from the Alexandria database"}, "values": {"plasma_frequency_eV": 4.11, "rms_fermi_velocity_1e5_m_per_s": 3.0, "resistivity_times_mean_free_path_1e-16_ohm_m2": 9.36, "lowest_plasma_frequency_eV": 3.35, "highest_plasma_frequency_eV": 5.08, "resistivity_times_mean_free_path_along_best_axis_1e-16_ohm_m2": 6.28, "resistivity_times_mean_free_path_along_worst_axis_1e-16_ohm_m2": 14.2}, "ground_state": {"method": "r²SCAN", "program": "dft", "energy_above_hull_meV_per_atom": 77, "magnetic_order": "antiferromagnetic"}, "notes_on_the_results": {"notes": ["The plasma frequency is 5.08 eV along c, 3.70 along a and 3.35 along b, with a root mean square of 4.11. On their own k-mesh, these sums have 1.28 states per eV and atom at the Fermi level.", "The resistivity times λ is 6.28 × 10⁻¹⁶ Ω m² along c, 11.0 along a and 14.2 along b, with a harmonic mean of 9.36."]}, "run_times": {"this_property": ["r²SCAN single point with band energies, 36 runs (24 atoms, 216 k-points, spin-polarised): from 60 s (bands at 42 k-points) to 3.1 min (bands at 99 k-points) on 16 vCPUs (AMD EPYC), summing to 70 min.", "BoltzTraP2, band interpolation and Boltzmann transport, 5 runs (24 atoms, 60 bands): from 5 s (42 irreducible k-points) to 37 s (1,525 irreducible k-points) on 4 vCPUs (AMD EPYC), summing to 69 s.", "BoltzTraP2, band interpolation and Boltzmann transport (24 atoms, 60 bands, 4,060 irreducible k-points): 81 s on 32 vCPUs (AMD EPYC).", "Together these used 20 vCPU-hours."]}}